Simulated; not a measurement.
{"formula": "Ca2BiSb", "space_group": "R3m", "property": "relaxed structure and formation energy", "method": {"name": "r²SCAN+rVV10", "program": "dft"}, "notes": ["A learned potential took the relaxation's first steps, and DFT finished it. No distortion of lower symmetry was looked for, except any that an order of spins or orbitals brings, so the crystal may be unstable against one.", "The hull is built from a list of measured and predicted phases of these elements, in the same method. Most of those were relaxed by a learned potential and then loosely by DFT, which in a few left the potential's cell as it was.", "Without spin–orbit coupling, which lowers free atoms of Tl, Pb, Bi and Po, the cohesive energy is too high.", "A label such as Ca1 counts that element's sites, in the structure's order.", "The formation energy is relative to fcc Ca, rhombohedral Bi and rhombohedral Sb.", "Our list of phases has no other structure of this formula, so none was compared."], "caution": "Some of these results are doubtful; see the notes after them.", "structure": {"cell": {"a": 4.905, "c": 19.277}, "sites": [["Ca", "3a", 0, 0, 0], ["Ca", "3a", 0, 0, 0.1811], ["Bi", "3a", 0, 0, 0.4274], ["Sb", "3a", 0, 0, 0.5858]], "relaxed_in": "r²SCAN+rVV10", "before_relaxation": {"source": "a calculated one from the Alexandria database", "space_group": "R3m", "cell": {"a": 4.956, "c": 19.448}, "sites": [["Ca", "3a", 0, 0, 0], ["Ca", "3a", 0, 0, 0.182], ["Bi", "3a", 0, 0, 0.4268], ["Sb", "3a", 0, 0, 0.5865]]}}, "values": {"formation_energy_eV_per_atom": -0.942, "energy_above_hull_meV_per_atom": 82, "cohesive_energy_eV_per_atom": 3.39, "band_gap_eV": 0.0, "states_at_fermi_level_per_eV_per_atom": null, "unenhanced_sommerfeld_coefficient_mJ_per_K2_per_mol_of_atoms": null, "density_g_per_cm3": 5.1, "volume_Å3_per_atom": 33.47, "magnetic_order": "none", "formation_energy_with_spin_orbit_eV_per_atom": -0.944, "band_gap_with_spin_orbit_eV": 0.0, "states_at_fermi_level_with_spin_orbit_per_eV_per_atom": null, "dimensions_of_bonding": 3, "is_polar": true, "nearest_neighbours_Å": {"Bi–Sb": 3.05, "Ca–Sb": 3.15}, "neighbours": {"Ca1": "3 Sb at 3.23 Å, 3 Bi at 3.36 Å and 1 Ca at 3.49 Å", "Ca2": "3 Sb at 3.15 Å, 3 Bi at 3.29 Å and 1 Ca at 3.49 Å", "Bi": "1 Sb at 3.05 Å and 6 Ca (3 at 3.29 and 3 at 3.36 Å)", "Sb": "1 Bi at 3.05 Å and 6 Ca (3 at 3.15 and 3 at 3.23 Å)"}, "lowest_mixture_of_other_formulas": [{"formula": "Ca5Sb4", "space_group": "Cmce", "share_of_atoms": 0.562, "formation_energy_eV_per_atom": -1.19, "structure_is_by_analogy": true}, {"formula": "CaBi2", "space_group": "Cmcm", "share_of_atoms": 0.219, "formation_energy_eV_per_atom": -0.641, "structure_is_from": "the Materials Project"}, {"formula": "Ca11Bi10", "space_group": "I4/mmm", "share_of_atoms": 0.219, "formation_energy_eV_per_atom": -0.98, "structure_is_from": "the Materials Project"}], "energy_above_that_mixture_meV_per_atom": 82}, "notes_on_the_results": {"notes": ["The values with spin–orbit coupling rest on a further run, with no atom moved. All the others leave it out. The states vary steeply with energy near the Fermi level, so their average can be far from the density at that level itself.", "No moments survive from a start with parallel spins.", "It has no gap, as the valence and conduction bands overlap, by at least 0.11 eV.", "With spin–orbit coupling it has no gap, as the valence and conduction bands overlap by at least 0.21 eV. Without it there is none, as they overlap by at least 0.11 eV. The two overlaps come from different k-points, so a change in them needn't all be the coupling's.", "Its bands, in r²SCAN+rVV10, touch or overlap only slightly, and that functional can close a real gap.", "No value is given for the states at the Fermi level or the Sommerfeld coefficient, since the states vary too steeply with energy there for an average to describe them."], "on_the_method": {"known_error": "On compounds with a large volume per atom in our tests, it missed measured formation enthalpies by 0.06 eV per atom and volumes by 1.7% on average. Its competing phases and elements may have used any of our builds. Put on one zero, their energies agreed within 0.13 meV per atom in nine of ten, but about one magnetic run in fifty ended in another state."}}, "run_times": {"relaxation_and_ground_state": ["The learned potential PET-MAD, first guess at the structure, which DFT may not use (4 atoms): 14 s on 4 vCPUs (AMD EPYC).", "r²SCAN+rVV10 single point, 3 runs (4 atoms): from 5 s (245 k-points, light settings) to 11 s (245 k-points, spin-polarised, light settings) on 4 vCPUs (AMD EPYC), summing to 27 s.", "r²SCAN+rVV10 relaxation, 2 runs (4 atoms): 9 s (320 k-points, 2 steps) and 14 s (196 k-points, 5 steps) on 4 vCPUs (AMD EPYC).", "r²SCAN+rVV10 relaxation (4 atoms, 1,568 k-points, 4 steps): 14 s on 16 vCPUs (AMD EPYC).", "r²SCAN+rVV10 single point with band energies, 3 runs (4 atoms, 320 k-points): from 11 s (bands at 22 k-points) to 21 s (bands at 168 k-points) on 4 vCPUs (AMD EPYC), summing to 44 s.", "r²SCAN+rVV10 single point with band energies (4 atoms, 320 k-points, bands at 655 k-points): 13 s on 16 vCPUs (AMD EPYC).", "r²SCAN+rVV10 single point with density of states (4 atoms, 1,323 k-points): 11 s on 16 vCPUs (AMD EPYC).", "r²SCAN+rVV10+SOC single point with density of states (4 atoms, 1,323 k-points): 24 s on 16 vCPUs (AMD EPYC).", "r²SCAN+rVV10+SOC single point with band energies (4 atoms, 1,323 k-points, bands at 11 k-points): 23 s on 16 vCPUs (AMD EPYC).", "Together these used 30 vCPU-minutes."]}}